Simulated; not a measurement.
{"formula": "Rb2CaPbCl6", "space_group": "P2_1/c", "property": "refractive index and optical absorption", "method": {"name": "r²SCAN with spin–orbit coupling, by independent particles, with the shift that would give HSE06's gap without the coupling, and without excitons, local fields or phonons", "program": "dft", "known_error": "In our tests it missed 15 measured gaps of compounds of Tl, Pb or Bi by 0.4 eV on average, mostly too low, and eight refractive indices were 4% too high."}, "notes": ["Each transition is smeared by 0.1 eV, which limits how well an onset is placed.", "In our tests on five halides of Tl or Pb, HSE06's gap with the coupling was 0.4 to 1.0 eV narrower than the measured one.", "The remaining notes are on the crystal's structure and ground state.", "Without spin–orbit coupling, the gap in r²SCAN+rVV10 of a halide of Tl or Pb is typically about 10% too narrow.", "With spin–orbit coupling a gap in r²SCAN+rVV10 is usually too narrow, so it needn't be nearer the real one than the gap without."], "structure": {"cell": {"a": 7.372, "b": 7.817, "c": 13.03, "beta": 124.51}, "sites": [["Rb", "4e", 0.2252, 0.0732, 0.7495], ["Ca", "2a", 0, 0, 0], ["Pb", "2d", 0.5, 0, 0.5], ["Cl", "4e", 0.1352, 0.2046, 0.4513], ["Cl", "4e", 0.2542, 0.6901, 0.4526], ["Cl", "4e", 0.3377, 0.0227, 0.2428]], "relaxed_in": "r²SCAN+rVV10", "starting_structure": "a calculated one from the Alexandria database"}, "values": {"refractive_index_at_long_wavelengths": 1.75, "electronic_permittivity": 3.08, "refractive_index_at_589_nm": 1.79, "birefringence_at_long_wavelengths": 0.008, "birefringence_at_589_nm": 0.009, "abbe_number": 26, "onset_of_direct_absorption_at_1_per_μm_eV": 4.57, "onset_above_band_gap_eV": 0.06, "onset_of_direct_absorption_at_10_per_μm_eV": 4.61, "direct_absorption_at_589_nm_per_μm": 0, "efficiency_of_an_ideal_solar_cell_0.5_μm_thick_by_direct_absorption_percent": 0.0}, "ground_state": {"method": "r²SCAN+rVV10", "program": "dft", "energy_above_hull_meV_per_atom": 18, "magnetic_order": "none"}, "notes_on_the_results": {"notes": ["Every transition is moved up by 0.55 eV, which without the coupling would make the least direct gap 5.47 eV, as in HSE06. The coupling narrows r²SCAN's least direct gap by 0.90 eV, to 4.02 eV, which the shift makes 4.57 eV. It narrows r²SCAN's band gap by 0.90 eV, and the same change turns the 5.41 eV in HSE06 into 4.51 eV.", "Up to 12 eV, the mean ε₂, smoothed by 0.1 eV, has 5 peaks, of which the lowest in energy and the most prominent are 2.6 at 4.8 eV, 4.0 at 6.3 eV, 3.1 at 7.2 eV and 3.5 at 9.9 eV.", "Without the coupling, by the same functional and shift, absorption would reach 1 per μm at 5.47 eV, which is 0.06 eV above its band gap of 5.41 eV; the index at 589 nm would be 1.77; the Abbe number would be 30.4; a film's efficiency would be 0.0%."]}, "run_times": {"this_property": ["r²SCAN single point (20 atoms, 18 k-points): 17 s on 4 vCPUs (Intel Xeon).", "r²SCAN single point (20 atoms, 72 k-points): 22 s on 16 vCPUs (Intel Xeon).", "r²SCAN single point with band energies, 2 runs (20 atoms, 18 k-points): 23 s (bands at 47 k-points) and 28 s (bands at 55 k-points) on 16 vCPUs (Intel Xeon).", "HSE06 single point with band energies (20 atoms, 8 k-points, bands at 7 k-points): 37 s on 16 vCPUs (Intel Xeon).", "r²SCAN+SOC single point with band energies (20 atoms, 18 k-points, with a search for the band edges over many further k-points): 41 s on 16 vCPUs (Intel Xeon).", "r²SCAN+SOC single point with independent-particle optics (20 atoms, 36 k-points, 288-point k-mesh for the optics, 404 bands): 13 min on 16 vCPUs (Intel Xeon).", "r²SCAN single point with independent-particle optics (20 atoms, 36 k-points, 288-point k-mesh for the optics, 202 bands): 39 s on 16 vCPUs (AMD EPYC).", "r²SCAN single point with independent-particle optics (20 atoms, 36 k-points, 202 bands, k·p interpolation between the k-points): 2.9 min on 4 vCPUs (Intel Xeon).", "Together these used 4.6 vCPU-hours."]}}